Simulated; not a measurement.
{"formula": "Ag2P7", "space_group": "C2/m", "property": "spin–orbit splittings at the band edges", "method": {"name": "r²SCAN with spin–orbit coupling", "program": "dft", "known_error": "In our tests on 11 semiconductors with no atom heavier than tellurium, r²SCAN's split-off energies were typically 5% under the measured ones (in Carrier and Wei, arXiv:cond-mat/0403409), while its gaps are usually too narrow, and its spin splittings have had only one test against measurement (Sakano et al., arXiv:1205.3005)."}, "notes": ["The bands, and so the gap, were made self-consistent with spin–orbit coupling, with no atom moved.", "The crystal has an inversion, which with time reversal keeps every level twofold, so no band's spins are split.", "Coordinates of k are in the reciprocal axes of the conventional cell.", "The remaining notes are on the crystal's structure and ground state.", "The gap in r²SCAN is typically 20 to 30% too narrow, by our tests."], "values": {"r²SCAN_gap_without_the_coupling_eV": 1.14, "r²SCAN_gap_with_the_coupling_eV": 1.13, "valence_top_at": "near k = (0.65, 0, −0.57)", "conduction_bottom_at": "Γ", "valence_spin_splitting_meV": 0, "valence_spin_splitting_coefficient_α_eV_Å": 0, "conduction_spin_splitting_meV": 0, "conduction_spin_splitting_coefficient_α_eV_Å": 0}, "structure": {"cell": {"a": 13.415, "b": 7.597, "c": 15.304, "beta": 109.7}, "sites": [["Ag", "4i", 0.0392, 0, 0.3548], ["Ag", "4i", 0.1548, 0, 0.9687], ["Ag", "4i", 0.2736, 0, 0.5677], ["Ag", "4i", 0.3909, 0, 0.205], ["P", "4i", 0.1169, 0, 0.794], ["P", "4i", 0.2334, 0, 0.3937], ["P", "4i", 0.3549, 0, 0.0365], ["P", "4i", 0.4717, 0, 0.6362], ["P", "8j", 0.0181, 0.2668, 0.5759], ["P", "8j", 0.089, 0.2776, 0.0223], ["P", "8j", 0.1215, 0.3503, 0.1707], ["P", "8j", 0.1937, 0.2521, 0.6256], ["P", "8j", 0.2094, 0.2253, 0.777]], "relaxed_in": "r²SCAN", "starting_structure": "a guess, made by putting other elements into another crystal's structure, and relaxing or resizing it with learned potentials"}, "ground_state": {"method": "r²SCAN", "program": "dft", "energy_above_hull_meV_per_atom": 4, "magnetic_order": "none"}, "notes_on_the_results": {"notes": ["Without the coupling, neither edge is a threefold level that lies clear of the other bands, so no split-off energy is given."]}, "run_times": {"this_property": ["r²SCAN+SOC single point with band energies (36 atoms, 15 k-points, with a search for the band edges over many further k-points): 37 s on 16 vCPUs (AMD EPYC)."]}}